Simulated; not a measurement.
{"material": "R-3m HgIn(10-14) on Pnma MoGe₂(001)", "family": "joints between two conductors", "design": {"substrate": "MoGe2", "film": "HgIn", "fit": 1}, "method": "One abrupt interface between two stoichiometric slabs in vacuum, at 0 K, with the film strained to the substrate. Indices are on the axes of each space group's standard setting. Each crystal was relaxed beforehand in r²SCAN+rVV10 in VASP. The learned potential PET-MAD ranked its faces and endings, and with D3 chose the arrangement, and but for magnetic metals and some other magnets set the film's thinning and inner displacements and each slab's far face, which DFT holds as they are. r²SCAN+rVV10 in our DFT code (PAW, 480 eV, dipole correction) relaxed up to 6 Å on each side of the interface, and the same atoms of each slab alone, for up to three pairs of endings. The values are those of the pair with the highest work of separation less the cost of its two cuts, which is the potential's less what the bare slabs gain in DFT.", "check_against_measurements": {"summary": "The works were compared with published values for 30 pairs. The 6 pairs of solid elements, whose values rest on estimated surface energies, were 0.27 J/m² off (root mean square), but the 24 of a metal on a carbide, nitride or boride, mostly measured as liquid drops and then raised by 28% (the median by which the solid metals' calculated surface energies exceed their liquids' measured surface tensions), were 1.3 J/m² too high on average, and their differences hardly beat predicting none (1.15 against 1.26 J/m²). The work functions of 41 faces, nearly all of elements, were 0.31 eV off, and 0.11 eV too low on average. Works between other compounds, and the distance, are unchecked. About a fifth of the library was added after this comparison: most of its magnets, ordered alloys and semimetals, every crystal of over 24 atoms, and those with Pr, Nd or a noble gas.", "properties": {"work of separation": {"bar": "missed, with an error in a change of 1.18 J/m², against a bar of 0.45 and 1.44 for predicting no change", "least_change_taken_as_resolved": "1.45 J/m²"}, "contact potential": {"bar": "missed, with an error in a change of 0.41 eV, against a bar of 0.30 and 0.82 for predicting no change", "least_change_taken_as_resolved": "0.45 eV"}}}, "warnings": ["Nothing tests how far the two crystals would react in time, or whether this interface could be grown. Other faces, endings or oxygen contents can give very different values."], "caution": "Some of these results are doubtful; see the notes after them.", "substrate": {"formula": "MoGe2", "space_group": "Pnma", "lattice_lengths_A": [6.334, 3.451, 8.56], "face": "(001)", "cells_in_the_ending": 1, "outer_planes_before_relaxing": "Ge, Mo at 0.3 Å, Mo at 1.7 Å, Ge at 2.0 Å", "on_the_relaxed_bare_face": "each element's outermost atom lies at a depth of 0.0 Å for Ge and 0.3 Å for Mo", "bare_work_function_eV": 4.28}, "film": {"formula": "HgIn", "space_group": "R-3m", "lattice_lengths_A": [3.67, 3.67, 12.975], "face": "(10-14)", "cells_in_the_ending": 1, "outer_planes_before_relaxing": "HgIn, HgIn at 2.3 Å", "on_the_relaxed_bare_face": "each element's outermost atom lies at a depth of 0.0 Å for Hg and 0.2 Å for In", "note": "The lattice lengths are the unstrained crystal's, and the bare levels the strained film's.", "bare_work_function_eV": 4.26}, "fit": "2 cells of HgIn(10-14) on 2 of MoGe₂(001), with [12-3-1] along [010], in 43.7 Å² and 60 atoms; the film is strained by +1.9% and −3.5% in the plane and +1.6% along its normal", "values": {"work_of_separation_J_per_m2": 2.05, "shortest_distance_across_A": 2.78, "contact_potential_eV": -0.01}, "standard_errors": {}, "definitions": {"work_of_separation_J_per_m2": "The energy to part the interface into two relaxed slabs, with the film still strained.", "shortest_distance_across_A": "The shortest distance between an atom of the substrate and one of the film.", "contact_potential_eV": "The film's work function less the substrate's, on the bare faces that join."}, "search": ["the learned potential PET-MAD, with D3's dispersion, relaxed 32 placings of 2 pairs of endings, and has a work of separation of 2.21 J/m² for this one", "MoGe₂ ends, before relaxing and in one cell of its face, in Ge, Mo at 0.3 Å, Mo at 1.7 Å, Ge at 2.0 Å", "HgIn ends, before relaxing and in one cell of its face, in HgIn, HgIn at 2.3 Å"], "other_endings": ["in the same DFT with MoGe₂ ending in Ge, Ge at 0.7 Å, Ge at 1.5 Å, Mo at 1.8 Å, which ranks 0.51 J/m² behind: contact potential −1.06 eV and work of separation 1.43 J/m², with a bare work function of 5.32 eV for MoGe₂ and Hg–Ge nearest across (its joined cell's furthest atom, of In, moved 0.70 Å)"], "bonding": "shortest distance across 2.78 Å (In–Ge, the film's atom first); contacts within 1.17 times their covalent radii and 0.7 Å of both atoms' shortest: In–Ge 4.6 per nm² at 2.78–3.06 Å, Hg–Mo 9.1 per nm² at 2.78–3.33 Å, Hg–Ge 2.3 per nm² at 2.81 Å, In–Mo 11.4 per nm² at 2.82–3.32 Å", "structure": {"cell_A": [[-6.903, 0.0, 0.0], [-3.451, -6.334, 0.0], [0.0, 0.0, 40.32]], "symbols": "Ge Ge Ge Mo Mo Ge Ge Ge Ge Mo Mo Ge Ge Ge Ge Mo Mo Ge Ge Ge Ge Mo Mo Ge Ge Ge Ge Mo Mo Ge Ge Ge Ge Mo Mo Ge Hg In Hg In Hg In Hg In Hg In Hg In Hg In Hg In Hg In Hg In Hg In Hg In", "substrate_atoms": 36, "positions_from_the_learned_potential_A": [[-6.03, -0.87, 7.17], [-4.31, -5.49, 7.93], [-6.04, -3.46, 8.96], [-4.31, -1.53, 9.19], [-4.31, -4.74, 10.47], [-6.04, -0.4, 10.81], [-4.31, -2.3, 11.62], [-6.04, -4.02, 12.32], [-4.31, -5.93, 13.1], [-6.04, -1.58, 13.44], [-6.04, -4.76, 14.77], [-4.31, -2.76, 15.11], [-6.05, -0.86, 15.92], [-4.31, -5.47, 16.61], [-6.03, -3.58, 17.38], [-4.32, -1.56, 17.73], [-4.31, -4.71, 19.03], [-6.04, -0.24, 19.24], [-2.58, -0.87, 7.17], [-7.76, -5.49, 7.93], [-2.59, -3.46, 8.96], [-0.86, -1.53, 9.19], [-7.76, -4.74, 10.47], [-2.59, -0.4, 10.81], [-7.76, -2.3, 11.62], [-2.59, -4.02, 12.32], [-7.77, -5.93, 13.1], [-2.59, -1.58, 13.44], [-9.49, -4.76, 14.77], [-7.77, -2.76, 15.11], [-2.58, -0.86, 15.92], [-7.77, -5.47, 16.59], [-2.6, -3.56, 17.42], [-0.86, -1.57, 17.74], [-7.77, -4.73, 19.0], [-2.58, -0.25, 19.21], [-4.02, -1.84, 33.15], [-6.62, -0.27, 32.74], [-6.09, -2.71, 30.62], [-3.57, -4.27, 30.5], [-3.68, -6.27, 28.24], [-4.54, -1.52, 28.24], [-4.3, -3.2, 25.12], [-6.86, -2.18, 26.17], [-5.92, -1.54, 22.79], [-2.8, -1.57, 23.01], [-4.3, -5.27, 21.74], [-6.05, -2.8, 20.26], [-5.75, -5.01, 33.15], [-8.34, -3.44, 32.74], [-7.82, -5.87, 30.62], [-1.84, -1.1, 30.5], [-1.95, -3.1, 28.24], [-6.27, -4.69, 28.24], [-2.96, -0.53, 25.88], [-8.74, -5.11, 26.13], [-7.69, -3.76, 23.76], [-4.07, -6.03, 24.45], [-2.46, -2.81, 20.42], [-7.63, -5.64, 21.63]], "relaxed_positions_A": [[-6.03, -0.87, 7.17], [-4.31, -5.49, 7.93], [-6.04, -3.46, 8.96], [-4.31, -1.53, 9.19], [-4.31, -4.74, 10.47], [-6.04, -0.4, 10.81], [-4.31, -2.3, 11.62], [-6.04, -4.02, 12.32], [-4.31, -5.93, 13.1], [-6.04, -1.58, 13.44], [-6.04, -4.75, 14.78], [-4.31, -2.76, 15.11], [-6.04, -0.88, 15.93], [-4.32, -5.49, 16.59], [-6.03, -3.59, 17.35], [-4.32, -1.59, 17.74], [-4.3, -4.69, 19.0], [-6.04, -0.24, 19.23], [-2.58, -0.87, 7.17], [-7.76, -5.49, 7.93], [-2.59, -3.46, 8.96], [-0.86, -1.53, 9.19], [-7.76, -4.74, 10.47], [-2.59, -0.4, 10.81], [-7.76, -2.3, 11.62], [-2.59, -4.02, 12.32], [-7.77, -5.93, 13.1], [-2.59, -1.58, 13.44], [-9.49, -4.75, 14.78], [-7.77, -2.77, 15.11], [-2.59, -0.88, 15.92], [-7.76, -5.49, 16.58], [-2.59, -3.59, 17.35], [-0.86, -1.59, 17.75], [-7.76, -4.72, 18.99], [-2.58, -0.24, 19.22], [-4.03, -1.82, 33.16], [-6.62, -0.25, 32.75], [-6.1, -2.68, 30.63], [-3.57, -4.24, 30.51], [-3.69, -6.25, 28.26], [-4.55, -1.5, 28.26], [-4.3, -3.17, 25.18], [-6.91, -2.16, 26.13], [-5.87, -1.56, 22.91], [-2.78, -1.63, 23.03], [-4.32, -5.22, 21.74], [-6.04, -2.81, 20.3], [-5.75, -4.99, 33.16], [-8.35, -3.42, 32.75], [-7.83, -5.85, 30.63], [-1.85, -1.08, 30.51], [-1.96, -3.08, 28.26], [-6.27, -4.66, 28.26], [-2.89, -0.56, 26.02], [-8.74, -5.13, 26.08], [-7.67, -3.78, 23.71], [-4.17, -5.96, 24.42], [-2.48, -2.8, 20.39], [-7.73, -5.69, 21.63]], "largest_force_eV_per_A": 0.022}, "notes_on_the_results": {"warnings": ["The joined cell has rearranged, moving an atom of Hg in HgIn by 2.1 Å, and another search could end elsewhere.", "In the joined cell, through much of the slab of HgIn, some distances between neighbours have changed by about 0.6 Å beyond any strain, so it may no longer have the structure that is named."]}, "run_times": ["structure search with the learned potential PET-MAD and D3 (60 atoms): 147 s on 16 vCPUs (Intel Xeon).", "r²SCAN+rVV10 relaxation of a slab in our DFT code, 5 runs (24 to 60 atoms): 81 to 375 s each on 16 vCPUs (AMD EPYC, Intel Xeon).", "r²SCAN+rVV10 single point of a slab in our DFT code, 5 runs (24 to 60 atoms): 41 to 153 s each on 16 vCPUs (AMD EPYC, Intel Xeon)."]}